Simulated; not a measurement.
{"formula": "Ca5GeSe6", "space_group": "C2/m", "property": "surface energy and band edges", "of": {"face": "(1 1 1)", "termination": "Ca2Se2, with CaGeSe2 at 1.32 Å beneath it as cut"}, "method": {"name": "r²SCAN+rVV10 on a slab, with HSE06 for the band edges that are marked so", "program": "dft", "known_error": "In our tests on ten faces, ionisation energies were on average 0.4 eV off in HSE06 and 0.8 in r²SCAN, and up to 1.1 and 1.7 too low (MgO), and seven faces' affinities 0.3 and 0.4 eV off on average, and up to 0.9 and 1.2; the surface energy is untested."}, "notes": ["The band edges are the crystal's own, and leave out the face's states in the gap.", "The cut breaks 13.0 Ca–Se (2.93 to 2.98 Å) and 2.6 Ge–Se (2.89 Å) bonds per nm², for the two new faces together.", "The slab is bare and stoichiometric. A learned potential (PET-OMat) chose its cut and starting positions, from which r²SCAN+rVV10 relaxed it, with its middle held. A reconstruction may have been missed.", "The remaining notes are on the crystal's structure and ground state.", "The gap in r²SCAN+rVV10 is typically 20 to 30% too narrow, by our tests."], "values": {"surface_energy_J_per_m2": 0.73, "ionisation_energy_eV": 4.82, "electron_affinity_eV": 2.34, "ionisation_energy_hse06_eV": 5.0, "electron_affinity_hse06_eV": 2.08, "gap_at_face_eV": 2.33, "filled_surface_states_above_valence_top_eV": 0.15, "tensile_surface_stress_averaged_over_directions_N_per_m": 0.2, "outer_atoms_move_out_from_slab_middle_A": {"Se": 0.02, "Ca": -0.18}}, "structure": {"cell": {"a": 7.191, "b": 12.453, "c": 7.19, "beta": 109.47}, "sites": [["Ca", "2a", 0, 0, 0], ["Ca", "4g", 0, 0.3338, 0], ["Ca", "4h", 0, 0.1667, 0.5], ["Ge", "2d", 0, 0.5, 0.5], ["Se", "4i", 0.2543, 0, 0.7459], ["Se", "8j", 0.2461, 0.3361, 0.7469]], "relaxed_in": "r²SCAN+rVV10", "starting_structure": "a calculated one from the Alexandria database", "slab": {"atoms": 60, "thickness_A": 19.7, "surface_cell": {"a": 7.19, "b": 10.98, "gamma": 77.4}}}, "ground_state": {"method": "r²SCAN+rVV10", "program": "dft", "energy_above_hull_meV_per_atom": 40, "magnetic_order": "none"}, "run_times": {"this_property": ["The learned potential PET-OMat, first guess at the structure, which DFT may not use (12 atoms): 7 s on 4 vCPUs (AMD EPYC).", "The learned potential PET-OMat, screening and relaxations of candidate slabs, 3 runs (at most 128 atoms): from 30 s (1 face) to 5.8 min (17 faces) on 16 vCPUs, summing to 7.2 min.", "r²SCAN+rVV10 relaxation in a fixed cell, 6 runs (cell with vacuum): from 21 s (36 atoms, 6 k-points, 5 steps) to 1.8 min (72 atoms, 4 k-points, 6 steps) on 16 vCPUs (Intel Xeon), summing to 7.2 min.", "r²SCAN+rVV10 single point, 8 runs (cell with vacuum): from 13 s (36 atoms, 4 k-points) to 73 s (72 atoms, 6 k-points) on 16 vCPUs (Intel Xeon), summing to 5.4 min.", "r²SCAN+rVV10 single point, 4 runs: from 15 s (12 atoms, 42 k-points) to 40 s (48 atoms, 2 k-points, cell with vacuum) on 4 vCPUs (Intel Xeon), summing to 1.7 min.", "r²SCAN+rVV10 single point with band energies, 3 runs (6 k-points, cell with vacuum): from 1.8 min (60 atoms, bands at 17 k-points) to 3.9 min (72 atoms, bands at 14 k-points) on 16 vCPUs (Intel Xeon), summing to 9.2 min.", "r²SCAN+rVV10 single point with band energies, 2 runs (12 atoms, bands at 1 k-point): 13 s (3×3×3 k-mesh) and 17 s (36 k-points) on 4 vCPUs (Intel Xeon).", "HSE06 single point with band energies (12 atoms, 36 k-points, bands at 3 k-points): 33 s on 16 vCPUs (Intel Xeon).", "HSE06 single point, 3 runs (cell with vacuum): from 2.2 min (36 atoms, 4 k-points) to 3.7 min (48 atoms, 4 k-points) on 16 vCPUs (Intel Xeon), summing to 8.3 min.", "Together these used 10 vCPU-hours.", "These runs were for 3 cuts of its faces together."]}}